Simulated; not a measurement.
{"material": "P4₂/mnm RuO₂(110) on Pnma Cr₃C₂(001)", "family": "joints between two conductors", "design": {"substrate": "Cr3C2", "film": "RuO2", "fit": 1}, "method": "One abrupt interface between two stoichiometric slabs in vacuum, at 0 K, with the film strained to the substrate. Indices are on the axes of each space group's standard setting. Each crystal was relaxed beforehand in r²SCAN+rVV10 in VASP. The learned potential PET-MAD ranked its faces and endings, and with D3 chose the arrangement, and but for magnetic metals and some other magnets set the film's thinning and inner displacements and each slab's far face, which DFT holds as they are. r²SCAN+rVV10 in our DFT code (PAW, 480 eV, dipole correction) relaxed up to 6 Å on each side of the interface, and the same atoms of each slab alone, for up to three pairs of endings. The values are those of the pair with the highest work of separation less the cost of its two cuts, which is the potential's less what the bare slabs gain in DFT.", "check_against_measurements": {"summary": "The works were compared with published values for 30 pairs. The 6 pairs of solid elements, whose values rest on estimated surface energies, were 0.27 J/m² off (root mean square), but the 24 of a metal on a carbide, nitride or boride, mostly measured as liquid drops and then raised by 28% (the median by which the solid metals' calculated surface energies exceed their liquids' measured surface tensions), were 1.3 J/m² too high on average, and their differences hardly beat predicting none (1.15 against 1.26 J/m²). The work functions of 41 faces, nearly all of elements, were 0.31 eV off, and 0.11 eV too low on average. Works between other compounds, and the distance, are unchecked. About a fifth of the library was added after this comparison: most of its magnets, ordered alloys and semimetals, every crystal of over 24 atoms, and those with Pr, Nd or a noble gas.", "properties": {"work of separation": {"bar": "missed, with an error in a change of 1.18 J/m², against a bar of 0.45 and 1.44 for predicting no change", "least_change_taken_as_resolved": "1.45 J/m²"}, "contact potential": {"bar": "missed, with an error in a change of 0.41 eV, against a bar of 0.30 and 0.82 for predicting no change", "least_change_taken_as_resolved": "0.45 eV"}}}, "warnings": ["Cr₃C₂ is taken to have no magnetic order, and so has no spin here, whether or not r²SCAN would give it a moment.", "Nothing tests how far the two crystals would react in time, or whether this interface could be grown. Other faces, endings or oxygen contents can give very different values."], "substrate": {"formula": "Cr3C2", "space_group": "Pnma", "lattice_lengths_A": [5.432, 2.79, 11.383], "face": "(001)", "cells_in_the_ending": 1, "outer_planes_before_relaxing": "Cr, CrC at 0.4 Å, CrC at 1.8 Å, Cr at 2.2 Å", "on_the_relaxed_bare_face": "each element's outermost atom lies at a depth of 0.0 Å for Cr and 0.4 Å for C", "bare_work_function_eV": 4.79}, "film": {"formula": "RuO2", "space_group": "P4_2/mnm", "lattice_lengths_A": [4.469, 4.469, 3.11], "face": "(110)", "cells_in_the_ending": 1, "outer_planes_before_relaxing": "O, Ru₂O₂ at 1.2 Å, O at 2.5 Å", "on_the_relaxed_bare_face": "each element's outermost atom lies at a depth of 0.0 Å for O and 1.1 Å for Ru", "note": "The lattice lengths are the unstrained crystal's, and the bare levels the strained film's.", "bare_work_function_eV": 5.51}, "fit": "4 cells of RuO₂(110) on 5 of Cr₃C₂(001), with [001] along [1-10], in 75.8 Å² and 196 atoms; the film is strained by −0.8% and −2.9% in the plane and +1.0% along its normal", "values": {"work_of_separation_J_per_m2": 3.74, "shortest_distance_across_A": 1.68, "contact_potential_eV": 0.72}, "standard_errors": {}, "definitions": {"work_of_separation_J_per_m2": "The energy to part the interface into two relaxed slabs, with the film still strained.", "shortest_distance_across_A": "The shortest distance between an atom of the substrate and one of the film.", "contact_potential_eV": "The film's work function less the substrate's, on the bare faces that join."}, "search": ["the learned potential PET-MAD, with D3's dispersion, relaxed 32 placings of 2 pairs of endings, and has a work of separation of 3.72 J/m² for this one", "Cr₃C₂ ends, before relaxing and in one cell of its face, in Cr, CrC at 0.4 Å, CrC at 1.8 Å, Cr at 2.2 Å", "RuO₂ ends, before relaxing and in one cell of its face, in O, Ru₂O₂ at 1.2 Å, O at 2.5 Å"], "other_endings": [], "bonding": "shortest distance across 1.68 Å (O–Cr, the film's atom first); contacts within 1.17 times their covalent radii and 0.7 Å of both atoms' shortest: O–Cr 14.5 per nm² at 1.68–2.08 Å, Ru–C 1.3 per nm² at 2.38 Å, Ru–Cr 5.3 per nm² at 2.40–2.64 Å", "structure": {"cell_A": [[2.79, 5.432, 0.0], [-11.159, 5.432, 0.0], [0.0, 0.0, 36.0]], "symbols": "C Cr Cr C Cr Cr C C Cr Cr C Cr Cr C Cr Cr C C Cr Cr C Cr Cr C Cr Cr C C Cr Cr C Cr Cr C Cr Cr C C Cr Cr C Cr Cr C Cr Cr C C Cr Cr C Cr Cr C Cr Cr C C Cr Cr C Cr Cr C Cr Cr C C Cr Cr C Cr Cr C Cr Cr C C Cr Cr C Cr Cr C Cr Cr C C Cr Cr C Cr Cr C Cr Cr C C Cr Cr O Ru Ru O O O O Ru Ru O O O O Ru Ru O O O O Ru Ru O O O O Ru Ru O O O O Ru Ru O O O O Ru Ru O O O O Ru Ru O O O O Ru Ru O O O O Ru Ru O O O O Ru Ru O O O O Ru Ru O O O O Ru Ru O O O O Ru Ru O O O O Ru Ru O O O O Ru Ru O O O", "substrate_atoms": 100, "positions_from_the_learned_potential_A": [[-6.28, 8.59, 6.51], [-7.68, 7.23, 6.67], [-7.67, 9.83, 7.05], [-6.28, 5.9, 7.24], [-6.28, 8.24, 8.6], [-7.67, 6.19, 8.81], [-7.67, 9.62, 9.04], [-6.28, 6.76, 10.18], [-9.07, 4.73, 10.4], [-7.67, 8.09, 10.78], [-7.66, 10.32, 11.92], [-6.3, 6.44, 12.2], [-6.29, 9.17, 12.75], [-7.68, 7.63, 12.97], [-10.43, 5.38, 14.26], [-6.28, 7.45, 14.54], [-6.27, 9.44, 14.8], [-7.68, 6.8, 15.63], [-7.6, 8.94, 16.14], [-6.26, 5.42, 16.3], [-6.28, 3.15, 6.51], [-4.89, 7.23, 6.67], [-7.67, 4.4, 7.05], [-3.49, 5.9, 7.24], [-3.49, 8.24, 8.6], [-4.89, 6.19, 8.81], [-7.67, 4.19, 9.04], [-3.49, 6.76, 10.18], [-6.28, 4.73, 10.4], [-4.88, 8.09, 10.78], [-7.68, 4.88, 11.92], [-3.5, 6.45, 12.19], [-6.29, 3.75, 12.77], [-4.89, 7.61, 12.98], [-7.71, 5.34, 14.22], [-3.53, 7.48, 14.58], [-6.27, 4.02, 14.85], [-4.92, 6.71, 15.73], [-4.99, 8.77, 16.18], [-3.54, 5.58, 16.47], [-3.49, 3.15, 6.51], [-2.1, 7.23, 6.67], [-4.88, 4.4, 7.05], [-0.7, 5.9, 7.24], [-3.49, 2.8, 8.6], [-2.1, 6.19, 8.81], [-4.88, 4.19, 9.04], [-0.7, 6.76, 10.18], [-3.49, 4.73, 10.4], [-4.88, 2.66, 10.78], [-4.89, 4.88, 11.92], [-0.71, 6.45, 12.19], [-3.5, 3.72, 12.73], [-2.12, 7.61, 12.98], [-4.88, 5.35, 14.13], [-3.54, 2.06, 14.52], [-3.58, 4.05, 14.84], [-2.13, 6.75, 15.68], [-4.9, 3.31, 16.33], [-0.67, 5.53, 16.04], [-9.07, 8.59, 6.51], [0.69, 1.8, 6.67], [0.69, 4.4, 7.05], [-9.07, 5.9, 7.24], [-9.07, 8.24, 8.6], [-10.46, 6.19, 8.81], [0.7, 4.19, 9.04], [-9.07, 6.76, 10.18], [2.09, 4.73, 10.4], [0.7, 2.66, 10.78], [0.71, 4.88, 11.91], [-9.06, 6.44, 12.22], [-9.04, 9.18, 12.76], [0.72, 2.18, 13.0], [0.77, 5.4, 14.11], [-9.08, 7.52, 14.6], [2.1, 4.08, 14.81], [0.72, 1.51, 15.95], [0.81, 3.51, 16.34], [-9.1, 5.7, 16.56], [-0.7, 3.15, 6.51], [-2.1, 1.8, 6.67], [-2.1, 4.4, 7.05], [-0.7, 0.46, 7.24], [-0.7, 2.8, 8.6], [0.69, 6.19, 8.81], [-2.09, 4.19, 9.04], [-0.7, 1.32, 10.18], [-0.7, 4.73, 10.4], [-2.09, 2.66, 10.78], [-2.1, 4.88, 11.92], [-0.66, 1.02, 12.2], [-0.69, 3.73, 12.73], [-2.08, 2.18, 12.95], [-2.17, 5.36, 14.13], [-0.61, 2.06, 14.56], [-0.62, 4.04, 14.73], [-2.07, 1.36, 15.6], [-2.09, 3.4, 15.9], [2.08, 5.61, 16.36], [-3.34, 7.14, 29.49], [-0.55, 5.78, 28.18], [-5.43, 3.07, 28.36], [-3.7, 2.24, 28.33], [-1.58, 1.17, 28.32], [-3.33, 7.14, 27.06], [-0.54, 5.78, 26.3], [-3.33, 7.14, 25.11], [-2.64, 1.71, 25.07], [-0.92, 0.89, 25.09], [-4.35, 2.53, 25.09], [-0.54, 5.78, 23.84], [-3.33, 7.14, 23.15], [-0.54, 5.79, 21.93], [-5.41, 3.06, 21.87], [-3.7, 2.25, 21.93], [-1.56, 1.17, 21.89], [-3.25, 7.1, 20.6], [-0.58, 5.82, 20.03], [-3.41, 7.27, 18.54], [-2.69, 1.78, 18.82], [-1.0, 0.87, 18.26], [-4.42, 2.66, 18.19], [-0.63, 5.86, 17.71], [2.24, 4.42, 29.49], [-6.13, 8.49, 28.18], [0.15, 0.35, 28.36], [-9.28, 4.96, 28.33], [-7.16, 3.88, 28.32], [2.25, 4.42, 27.06], [-6.12, 8.5, 26.3], [2.25, 4.43, 25.11], [-8.22, 4.43, 25.07], [-6.5, 3.61, 25.09], [-9.93, 5.24, 25.09], [-6.12, 8.5, 23.84], [2.25, 4.42, 23.15], [-6.14, 8.49, 21.95], [0.15, 0.36, 21.83], [-9.3, 4.97, 21.92], [-7.14, 3.86, 21.9], [2.24, 4.44, 20.57], [-6.23, 8.54, 20.07], [2.22, 4.35, 18.4], [-8.25, 4.36, 18.84], [-6.51, 3.67, 18.92], [-9.93, 5.21, 18.38], [-6.3, 8.44, 17.48], [-4.73, 4.42, 29.49], [-1.94, 3.06, 28.18], [-4.03, 5.78, 28.36], [-2.31, 4.96, 28.33], [-0.18, 3.88, 28.32], [-4.73, 4.42, 27.06], [-1.94, 3.07, 26.3], [-4.73, 4.43, 25.11], [-1.24, 4.43, 25.07], [0.48, 3.61, 25.09], [-2.96, 5.24, 25.09], [-1.94, 3.07, 23.84], [-4.72, 4.42, 23.15], [-1.94, 3.07, 21.94], [-4.02, 5.78, 21.86], [-2.31, 4.97, 21.93], [-0.16, 3.88, 21.88], [-4.66, 4.4, 20.62], [-1.97, 3.1, 20.03], [-4.85, 4.57, 18.48], [-1.32, 4.46, 18.83], [0.38, 3.62, 18.29], [-3.02, 5.33, 18.32], [-2.02, 3.11, 17.58], [0.85, 1.71, 29.49], [-7.52, 5.78, 28.18], [1.55, 3.07, 28.36], [-7.89, 7.67, 28.33], [-5.76, 6.6, 28.32], [0.85, 1.71, 27.06], [-7.52, 5.78, 26.3], [0.85, 1.71, 25.11], [-6.82, 7.14, 25.07], [-5.1, 6.33, 25.09], [-8.54, 7.96, 25.09], [-7.52, 5.78, 23.84], [0.86, 1.71, 23.15], [-7.53, 5.77, 21.94], [1.54, 3.06, 21.83], [-7.91, 7.67, 21.91], [-5.74, 6.59, 21.89], [0.79, 1.72, 20.46], [-7.6, 5.76, 20.05], [0.83, 1.69, 18.35], [-6.89, 7.15, 18.91], [-5.15, 6.45, 18.85], [-8.59, 7.92, 18.67], [-7.48, 5.74, 17.68]], "relaxed_positions_A": [[-6.28, 8.59, 6.51], [-7.68, 7.23, 6.67], [-7.67, 9.83, 7.05], [-6.28, 5.9, 7.24], [-6.28, 8.24, 8.6], [-7.67, 6.19, 8.81], [-7.67, 9.62, 9.04], [-6.28, 6.76, 10.18], [-9.07, 4.73, 10.4], [-7.67, 8.09, 10.78], [-7.67, 10.33, 11.92], [-6.3, 6.45, 12.2], [-6.29, 9.19, 12.76], [-7.68, 7.66, 12.98], [-10.44, 5.36, 14.24], [-6.27, 7.45, 14.52], [-6.28, 9.45, 14.84], [-7.68, 6.79, 15.61], [-7.61, 8.91, 16.16], [-6.28, 5.47, 16.33], [-6.28, 3.15, 6.51], [-4.89, 7.23, 6.67], [-7.67, 4.4, 7.05], [-3.49, 5.9, 7.24], [-3.49, 8.24, 8.6], [-4.89, 6.19, 8.81], [-7.67, 4.19, 9.04], [-3.49, 6.76, 10.18], [-6.28, 4.73, 10.4], [-4.88, 8.09, 10.78], [-7.68, 4.9, 11.92], [-3.5, 6.45, 12.2], [-6.29, 3.76, 12.77], [-4.89, 7.63, 12.96], [-7.69, 5.31, 14.22], [-3.52, 7.45, 14.53], [-6.27, 3.99, 14.88], [-4.9, 6.72, 15.74], [-4.97, 8.73, 16.15], [-3.51, 5.6, 16.44], [-3.49, 3.15, 6.51], [-2.1, 7.23, 6.67], [-4.88, 4.4, 7.05], [-0.7, 5.9, 7.24], [-3.49, 2.8, 8.6], [-2.1, 6.19, 8.81], [-4.88, 4.19, 9.04], [-0.7, 6.76, 10.18], [-3.49, 4.73, 10.4], [-4.88, 2.66, 10.78], [-4.9, 4.88, 11.91], [-0.7, 6.45, 12.19], [-3.51, 3.73, 12.73], [-2.12, 7.62, 12.98], [-4.9, 5.33, 14.16], [-3.52, 2.04, 14.51], [-3.55, 4.04, 14.83], [-2.14, 6.77, 15.68], [-4.87, 3.34, 16.26], [-0.73, 5.52, 16.16], [-9.07, 8.59, 6.51], [0.69, 1.8, 6.67], [0.69, 4.4, 7.05], [-9.07, 5.9, 7.24], [-9.07, 8.24, 8.6], [-10.46, 6.19, 8.81], [0.7, 4.19, 9.04], [-9.07, 6.76, 10.18], [2.09, 4.73, 10.4], [0.7, 2.66, 10.78], [0.7, 4.89, 11.91], [-9.05, 6.46, 12.21], [-9.04, 9.2, 12.76], [0.72, 2.19, 13.01], [0.74, 5.36, 14.16], [-9.08, 7.52, 14.57], [2.09, 4.07, 14.86], [0.73, 1.51, 15.94], [0.74, 3.52, 16.27], [-9.07, 5.71, 16.49], [-0.7, 3.15, 6.51], [-2.1, 1.8, 6.67], [-2.1, 4.4, 7.05], [-0.7, 0.46, 7.24], [-0.7, 2.8, 8.6], [0.69, 6.19, 8.81], [-2.09, 4.19, 9.04], [-0.7, 1.32, 10.18], [-0.7, 4.73, 10.4], [-2.09, 2.66, 10.78], [-2.1, 4.89, 11.92], [-0.68, 1.02, 12.2], [-0.7, 3.73, 12.73], [-2.08, 2.19, 12.96], [-2.15, 5.32, 14.12], [-0.63, 2.05, 14.53], [-0.64, 4.02, 14.75], [-2.09, 1.31, 15.6], [-2.09, 3.38, 15.9], [2.08, 5.67, 16.39], [-3.32, 7.18, 29.51], [-0.53, 5.82, 28.2], [-5.41, 3.11, 28.38], [-3.68, 2.28, 28.35], [-1.56, 1.21, 28.34], [-3.32, 7.18, 27.08], [-0.53, 5.82, 26.33], [-3.31, 7.18, 25.13], [-2.62, 1.75, 25.09], [-0.9, 0.93, 25.11], [-4.34, 2.57, 25.11], [-0.53, 5.82, 23.86], [-3.31, 7.18, 23.17], [-0.52, 5.83, 21.96], [-5.39, 3.11, 21.87], [-3.68, 2.3, 21.94], [-1.53, 1.21, 21.9], [-3.26, 7.15, 20.62], [-0.56, 5.87, 20.04], [-3.39, 7.31, 18.59], [-2.67, 1.86, 18.88], [-0.99, 0.9, 18.26], [-4.42, 2.7, 18.15], [-0.59, 6.01, 17.75], [2.26, 4.46, 29.51], [-6.11, 8.53, 28.2], [0.17, 0.39, 28.38], [-9.26, 5.0, 28.35], [-7.14, 3.92, 28.34], [2.26, 4.46, 27.08], [-6.1, 8.54, 26.33], [2.27, 4.46, 25.13], [-8.2, 4.46, 25.09], [-6.48, 3.65, 25.11], [-9.91, 5.28, 25.11], [-6.1, 8.54, 23.86], [2.27, 4.46, 23.17], [-6.12, 8.52, 21.99], [0.17, 0.4, 21.82], [-9.29, 5.0, 21.96], [-7.12, 3.89, 21.92], [2.26, 4.48, 20.56], [-6.25, 8.55, 20.1], [2.26, 4.38, 18.4], [-8.26, 4.4, 18.95], [-6.53, 3.71, 18.91], [-9.87, 5.25, 18.36], [-6.22, 8.48, 17.53], [-4.72, 4.46, 29.51], [-1.92, 3.1, 28.2], [-4.02, 5.82, 28.38], [-2.29, 5.0, 28.35], [-0.16, 3.92, 28.34], [-4.71, 4.46, 27.08], [-1.92, 3.11, 26.33], [-4.71, 4.46, 25.13], [-1.22, 4.46, 25.09], [0.5, 3.65, 25.11], [-2.94, 5.28, 25.11], [-1.92, 3.11, 23.86], [-4.7, 4.46, 23.17], [-1.9, 3.12, 21.97], [-4.0, 5.81, 21.87], [-2.29, 5.02, 21.96], [-0.12, 3.93, 21.91], [-4.64, 4.44, 20.61], [-1.91, 3.2, 20.04], [-4.84, 4.61, 18.48], [-1.29, 4.53, 18.79], [0.41, 3.67, 18.23], [-3.02, 5.38, 18.3], [-1.98, 3.14, 17.61], [0.86, 1.75, 29.51], [-7.5, 5.82, 28.2], [1.56, 3.11, 28.38], [-7.87, 7.71, 28.35], [-5.74, 6.64, 28.34], [0.87, 1.75, 27.08], [-7.5, 5.82, 26.33], [0.87, 1.75, 25.13], [-6.8, 7.18, 25.09], [-5.08, 6.37, 25.11], [-8.52, 8.0, 25.11], [-7.5, 5.82, 23.86], [0.87, 1.75, 23.17], [-7.51, 5.81, 21.99], [1.56, 3.1, 21.82], [-7.9, 7.71, 21.96], [-5.72, 6.62, 21.92], [0.83, 1.76, 20.49], [-7.6, 5.82, 20.1], [0.83, 1.73, 18.31], [-6.88, 7.16, 18.93], [-5.14, 6.49, 18.87], [-8.55, 7.93, 18.6], [-7.51, 5.71, 17.7]], "largest_force_eV_per_A": 0.06}, "run_times": ["structure search with the learned potential PET-MAD and D3 (196 atoms): 458 s on 16 vCPUs (AMD EPYC).", "r²SCAN+rVV10 relaxation of a slab in our DFT code, 3 runs (96 to 196 atoms): 179 to 1,274 s each on 16 vCPUs (Intel Xeon).", "r²SCAN+rVV10 single point of a slab in our DFT code (196 atoms): 536 s on 60 vCPUs (Intel Xeon).", "r²SCAN+rVV10 single point of a slab in our DFT code, 2 runs (96 to 100 atoms): 146 to 292 s each on 16 vCPUs (Intel Xeon)."]}